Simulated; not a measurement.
{"formula": "C26H30O10", "space_group": "P-1", "property": "orbital make-up of the electronic states", "method": {"name": "r²SCAN+rVV10, with Löwdin's projections of the states", "program": "our DFT code", "known_error": "In our tests on 61 crystals, our DFT code and VASP agreed within 0.05 eV on a centre and 1 point on a share nine times in ten, but another choice of orbitals often changes a share by 10 to 60% of itself, and typically moves a centre by 0.1 eV, or by 0.3 for an early metal's d and 0.7 for a metal's p."}, "notes": ["Our DFT code projects the states on free atoms' orbitals, made orthogonal by Löwdin's method, and our own script averages over energy, so counts and shares are approximate.", "A shell's centre is the mean energy of the middle 80% of its filled states, over all its element's atoms, and its marks are the means around their 10% and 90% points. Its count includes its share of the bonds, so a formally empty shell has one too.", "What a shell has below the lowest energy that is counted, as in the 2s bands of N, O and F, is left out, so its count can be short.", "Energies are from the valence-band top, and states are counted down to −12 eV. A shell may have gaps between its marks, so its centre is a mean and needn't be a level. Weight in a distant band can pull a mark far out, and the centre too.", "The shares of the highest filled and the lowest empty state are means over any states that are degenerate with them. Those within 0.3 eV can differ, since a flatter band nearby can outweigh that state.", "The rest of the states lies in shells that aren't named, such as most elements' outer s, or in no orbital, as between the atoms.", "The remaining notes are on the crystal's structure and ground state.", "In a crystal of molecules, the gap in r²SCAN+rVV10 was typically 35 to 45% narrower than by G₀W₀ in our tests."], "structure": {"cell": {"a": 8.223, "b": 8.408, "c": 8.956, "alpha": 80.44, "beta": 74.87, "gamma": 71.54}, "sites": [["C", "2i", 0.0119, 0.0819, 0.4526], ["C", "2i", 0.064, 0.8892, 0.6927], ["C", "2i", 0.0956, 0.5771, 0.7238], ["C", "2i", 0.1128, 0.7194, 0.7719], ["C", "2i", 0.1527, 0.4193, 0.8014], ["C", "2i", 0.1859, 0.7017, 0.9015], ["C", "2i", 0.2069, 0.0681, 0.3973], ["C", "2i", 0.227, 0.4018, 0.9284], ["C", "2i", 0.2423, 0.5463, 0.9799], ["C", "2i", 0.2821, 0.1054, 0.9598], ["C", "2i", 0.3243, 0.6642, 0.1589], ["C", "2i", 0.4255, 0.2071, 0.3659], ["C", "2i", 0.4497, 0.3338, 0.4522], ["H", "2i", 0.052, 0.8134, 0.4757], ["H", "2i", 0.0368, 0.5871, 0.6264], ["H", "2i", 0.1392, 0.3098, 0.7625], ["H", "2i", 0.1478, 0.111, 0.9598], ["H", "2i", 0.1962, 0.814, 0.9374], ["H", "2i", 0.1942, 0.7527, 0.1938], ["H", "2i", 0.3328, 0.0049, 0.0436], ["H", "2i", 0.3654, 0.0857, 0.8434], ["H", "2i", 0.3425, 0.45, 0.4514], ["H", "2i", 0.3849, 0.6202, 0.2579], ["H", "2i", 0.4081, 0.7255, 0.0684], ["H", "2i", 0.4392, 0.2446, 0.2417], ["H", "2i", 0.4268, 0.6374, 0.6034], ["H", "2i", 0.4529, 0.286, 0.5724], ["H", "2i", 0.5149, 0.0816, 0.3832], ["O", "2i", 0.0818, 0.0103, 0.7395], ["O", "2i", 0.2449, 0.1999, 0.4272], ["O", "2i", 0.2872, 0.2559, 1.0108], ["O", "2i", 0.313, 0.9502, 0.3312], ["O", "2i", 0.3117, 0.5183, 0.1059]], "relaxed_in": "r²SCAN+rVV10", "starting_structure": "a measured one from the Crystallography Open Database"}, "values": {"filled_shells": {"C 2p": {"electrons_per_atom": 2.7, "centre_eV": -5.57, "lower_mark_eV": -9.4, "upper_mark_eV": -2.0}, "H 1s": {"electrons_per_atom": 0.7, "centre_eV": -5.65, "lower_mark_eV": -9.9, "upper_mark_eV": -3.0}, "O 2p": {"electrons_per_atom": 4.3, "centre_eV": -4.57, "lower_mark_eV": -8.3, "upper_mark_eV": -1.4}}, "shares_within_0.3_eV_of_the_valence_band_top_percent": {"C 2p": 55, "O 2p": 40, "H 1s": 4, "the rest": 2}, "shares_within_0.3_eV_of_the_conduction_band_bottom_percent": {"C 2p": 68, "O 2p": 26, "H 1s": 2, "the rest": 4}, "shares_of_the_highest_filled_state_percent": {"C 2p": 54, "O 2p": 41, "H 1s": 3, "the rest": 2}, "shares_of_the_lowest_empty_state_percent": {"C 2p": 69, "O 2p": 24, "H 1s": 2, "the rest": 4}}, "ground_state": {"method": "r²SCAN+rVV10", "program": "our DFT code", "energy_above_hull_meV_per_atom": 216, "magnetic_order": "none"}, "notes_on_the_results": {"notes": ["The remaining notes are on the crystal's structure and ground state.", "Its volume ends 9% smaller than in the measured structure from which it began. The calculation leaves out thermal and zero-point expansion."]}, "run_times": {"this_property": ["Our DFT code, r²SCAN+rVV10 single point with density of states (66 atoms, 48 k-points, 392-point k-mesh for the density of states): 2.6 min on 16 vCPUs (AMD EPYC)."]}}